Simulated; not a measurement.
{"formula": "Ba2EuReO6", "space_group": "I4/m", "property": "magnetic ground state among collinear orders", "method": {"name": "r²SCAN", "program": "dft", "known_error": "On compounds whose moments are Eu's in our tests, it told rightly whether a magnet has a net moment or is an antiferromagnet in 40 of 65, gave a net moment to 25 of the 51 antiferromagnets, and gave moments to all 6 that have no magnetic order. Its competing phases and elements may have used any of our builds. Put on one zero, their energies agreed within 0.13 meV per atom in nine of ten, but about one magnetic run in fifty ended in another state."}, "notes": ["The moments are spins alone, and a site's is that within a sphere whose radius is about 0.4 of its atom's shortest bond. That holds only a third to three quarters of a 4d or 5d ion's spin.", "The values with spin–orbit coupling rest on a further run, with no atom moved and the spins started along c. All the others leave it out.", "The polarisation is averaged over about 0.1 eV.", "r²SCAN can make the volume of a compound of divalent Eu 5% too small. It also binds trivalent Eu too weakly, by about 0.6 eV for each Eu atom beyond its usual error, in our test against measurement.", "The magnetic orders were compared without spin–orbit coupling, which is strong on Re, and can change which is lowest.", "r²SCAN can give a metal moments that are too large, or that the real one lacks, and can choose the wrong order."], "caution": "Some of these results are doubtful; see the notes after them.", "values": {"magnetic_order": "ferromagnetic", "kind_of_order_is_decided_in_this_method": true, "net_moment_μB_per_formula_unit": 8.0, "magnetisation_T": 0.61, "site_moments_μB": {"Eu": 6.3, "Re": 0.69}, "spin_polarisation_at_fermi_level_percent": 100, "whole_band_gap_of_the_insulating_spin_eV": 3.08, "with_spin_orbit": {"sizes_of_spin_moments_μB": {"Eu": 6.26, "Re": 0.67}, "net_spin_moment_μB_per_formula_unit": 7.92}, "without_it_on_the_same_k_points": {"sizes_of_spin_moments_μB": {"Eu": 6.3, "Re": 0.69}, "net_spin_moment_μB_per_formula_unit": 8.0}, "list_of_orders": [{"order": "parallel spins", "energy_meV_per_magnetic_atom": 0}, {"order": "spins opposed in none of the Re–Re pairs at 5.99 Å, all at 6.01 Å and all of the Eu–Re pairs at 4.27 Å", "energy_meV_per_magnetic_atom": 14.5}, {"order": "spins opposed in half of the Re–Re pairs at 5.99 Å, half at 6.01 Å and none of the Eu–Re pairs at 4.27 Å", "energy_meV_per_magnetic_atom": 14.8}, {"order": "spins opposed in all of the Re–Re pairs at 5.99 Å, half at 6.01 Å and none of the Eu–Re pairs at 4.27 Å", "energy_meV_per_magnetic_atom": 15.4}, {"order": "Eu opposed to Re (spins opposed in none of the Re–Re pairs at 5.99 Å, none at 6.01 Å and all of the Eu–Re pairs at 4.27 Å)", "energy_meV_per_magnetic_atom": 78}]}, "structure": {"cell": {"a": 5.99, "c": 8.535}, "sites": [["Ba", "4d", 0, 0.5, 0.25], ["Eu", "2a", 0, 0, 0], ["Re", "2b", 0, 0, 0.5], ["O", "4e", 0, 0, 0.2726], ["O", "8h", 0.2407, 0.3058, 0]], "relaxed_in": "r²SCAN", "starting_structure": "a calculated one from the Open Quantum Materials Database"}, "ground_state": {"method": "r²SCAN", "program": "dft", "energy_above_hull_meV_per_atom": 0}, "notes_on_the_results": {"notes": ["By their coarse meshes of k-points, the list's energies can be several meV off.", "The crystal's relaxation began in space group P-1 with 10 atoms in the primitive cell, and ended within 0.03 Å of the higher symmetry of space group I4/m.", "Its Eu has a moment of about 6 μB, which marks it as trivalent, or nearly so. The real trivalent ion has no moment in its ground state, since its orbital moment, which is left out here, cancels its spin. r²SCAN also puts its one empty majority-spin 4f level at or just above the Fermi level, which closes any real gap or makes it far too narrow.", "This is the lowest state found from eight collinear starts. The list's distances and energies, per Eu or Re atom, are from rougher runs with fewer k-points, on the structure relaxed from parallel spins. With the two compared states relaxed and with the full k-points, the best other state lies 9.1 meV per Eu or Re atom higher. The list leaves out further states, from +29 up.", "It is a half-metal, with its gap in the minority spin. r²SCAN puts europium's filled 4f states too high, which often closes a gap, and then makes its magnetic order and spin polarisation unreliable. In that functional the crystal's electrons nearly fill whole bands, so the real one may well be a semiconductor."]}}